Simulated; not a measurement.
{"formula": "Cs4MnSb2Br12", "space_group": "R-3m", "property": "electric field gradients and quadrupole couplings", "method": {"name": "r²SCAN+U+rVV10 (U = 1.7 eV on Mn)", "program": "dft", "known_error": "In our tests on 74 crystals, none a known magnet or with a U, 83 quadrupole couplings lay typically 10% from the measured ones, but small ones can be far off, and in four salts with nearly degenerate d orbitals Fe's Mössbauer splittings were mostly 1.6 to 3 times too large."}, "notes": ["The gradients are for atoms at rest. Vzz is the tensor's principal value of largest size. A coupling is the size of eQVzz/h, for the isotope's tabulated quadrupole moment Q (Stone, IAEA, INDC(NDS)-0833, 2021). A site's number counts its element's sites in the structure's order.", "Spin–orbit coupling is left out, which can move the gradients at and beside Sb. In our tests it moved some heavy elements' by next to nothing, and Bi's in Bi₂Se₃ by over half.", "The gradients are those of the magnetic state, whose order, uneven filling of the orbitals or slight distortion can give a site a gradient or an asymmetry that the structure's symmetry forbids. Where it makes a site's atoms differ, the largest is given. An NQR line leaves out the hyperfine field of that order, which would split it.", "The remaining notes are on the crystal's structure and ground state.", "In our tests on five chlorides and bromides, the gap in r²SCAN with a U was up to 1.5 eV too narrow.", "r²SCAN+U+rVV10 can choose the wrong magnetic order, or give one to a crystal that really has none."], "values": {"sites": {"Cs1": {"Vzz_1e21_V_per_m2": -0.57, "asymmetry": 0.0, "isotope": "133Cs", "quadrupole_coupling_size_MHz": 0.047, "highest_NQR_line_MHz": 0.01}, "Cs2": {"Vzz_1e21_V_per_m2": 0.56, "asymmetry": 0.0, "isotope": "133Cs", "quadrupole_coupling_size_MHz": 0.046, "highest_NQR_line_MHz": 0.01}, "Mn": {"Vzz_1e21_V_per_m2": -0.189, "asymmetry": 0.03, "isotope": "55Mn", "quadrupole_coupling_size_MHz": 1.51, "highest_NQR_line_MHz": 0.452}, "Sb": {"Vzz_1e21_V_per_m2": -5.71, "asymmetry": 0.02, "isotope": "121Sb", "quadrupole_coupling_size_MHz": 74.9, "highest_NQR_line_MHz": 22.5}, "Br1": {"Vzz_1e21_V_per_m2": 22.7, "asymmetry": 0.0, "Vzz_axis": "along its bonds to Mn and Sb", "isotope": "79Br", "quadrupole_coupling_size_MHz": 169, "highest_NQR_line_MHz": 84.7}, "Br2": {"Vzz_1e21_V_per_m2": 32.4, "asymmetry": 0.01, "Vzz_axis": "towards a neighbouring Sb", "isotope": "79Br", "quadrupole_coupling_size_MHz": 242, "highest_NQR_line_MHz": 121}}}, "structure": {"cell": {"a": 7.791, "c": 38.227}, "sites": [["Cs", "6c", 0, 0, 0.1233], ["Cs", "6c", 0, 0, 0.3738], ["Mn", "3a", 0, 0, 0], ["Sb", "6c", 0, 0, 0.2449], ["Br", "18h", 0.1606, 0.8394, 0.9597], ["Br", "18h", 0.1648, 0.8352, 0.2071]], "relaxed_in": "r²SCAN+U+rVV10 (U = 1.7 eV on Mn)", "starting_structure": "a guess, made by putting other elements into another crystal's structure, and relaxing or resizing it with learned potentials"}, "ground_state": {"method": "r²SCAN+U+rVV10", "program": "dft", "energy_above_hull_meV_per_atom": 5, "magnetic_order": "antiferromagnetic"}, "notes_on_the_results": {"notes": ["By Löwdin's projections, Br1's p orbital along the axis of Vzz holds 1.72 electrons, and the two across it 1.88 each on average; Br2's p orbital along the axis of Vzz holds 1.57 electrons, and the two across it 1.88 each on average. These counts move charge from anions to cations, so they compare only between sites with like neighbours, and to about 0.03 electron. In our tests such counts followed large changes of a gradient, but not always those of about 10%.", "The remaining notes are on the crystal's structure and ground state.", "The spins lie 7.8 Å or more apart and hardly couple, so they would be paramagnetic at all but the lowest temperatures."]}, "run_times": {"this_property": ["r²SCAN+U+rVV10 single point with electric field gradients (38 atoms, 64 k-points, spin-polarised): 57 s on 16 vCPUs (AMD EPYC).", "r²SCAN+U+rVV10 single point (38 atoms, 64 k-points, spin-polarised): 4.0 min on 16 vCPUs (Intel Xeon).", "Together these used 79 vCPU-minutes."]}}